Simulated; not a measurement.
{"formula": "Bi4Po3S3", "space_group": "R3m", "property": "electric field gradients and quadrupole couplings", "method": {"name": "r²SCAN+rVV10", "program": "dft", "known_error": "In our tests on 74 crystals, 83 quadrupole couplings of various elements lay typically 10% from the measured ones, and within 25% four times in five, though small ones can be far off."}, "notes": ["The gradients are for atoms at rest. Vzz is the tensor's principal value of largest size. A coupling is the size of eQVzz/h, for the isotope's tabulated quadrupole moment Q (Stone, IAEA, INDC(NDS)-0833, 2021, and for Bi arXiv:2503.19488). A site's number counts its element's sites in the structure's order. The gradients are calculated with harder PAW data than usual, which can change the gradients at elements other than Bi by about a tenth.", "Spin–orbit coupling is left out, which can move the gradients at and beside Bi and Po. In our tests it moved some heavy elements' by next to nothing, and Bi's in Bi₂Se₃ by over half.", "The remaining notes are on the crystal's structure and ground state.", "Nearly all the compounds of Po from which the hull is built are copies of like elements' compounds, so a missing competing phase is likelier than usual.", "Without spin–orbit coupling, the gap in r²SCAN+rVV10 of a compound of Pb, Bi or Po can be far wider than the real one, as it is in PbTe and Bi₂Te₃.", "With spin–orbit coupling a gap in r²SCAN+rVV10 is usually too narrow, so it needn't be nearer the real one than the gap without."], "values": {"sites": {"Bi1": {"Vzz_1e21_V_per_m2": 1.36, "asymmetry": 0.0, "Vzz_axis": "along c", "isotope": "209Bi", "quadrupole_coupling_size_MHz": 13.9, "highest_NQR_line_MHz": 2.31}, "Bi2": {"Vzz_1e21_V_per_m2": 2.94, "asymmetry": 0.0, "Vzz_axis": "along c", "isotope": "209Bi", "quadrupole_coupling_size_MHz": 30.0, "highest_NQR_line_MHz": 5.01}, "Bi3": {"Vzz_1e21_V_per_m2": 1.11, "asymmetry": 0.0, "Vzz_axis": "along c", "isotope": "209Bi", "quadrupole_coupling_size_MHz": 11.4, "highest_NQR_line_MHz": 1.89}, "Bi4": {"Vzz_1e21_V_per_m2": 1.68, "asymmetry": 0.0, "Vzz_axis": "along c", "isotope": "209Bi", "quadrupole_coupling_size_MHz": 17.2, "highest_NQR_line_MHz": 2.86}, "Po1": {"Vzz_1e21_V_per_m2": 16.2, "asymmetry": 0.0}, "Po2": {"Vzz_1e21_V_per_m2": 12.6, "asymmetry": 0.0}, "Po3": {"Vzz_1e21_V_per_m2": 16.7, "asymmetry": 0.0}, "S1": {"Vzz_1e21_V_per_m2": 0.24, "asymmetry": 0.0, "isotope": "33S", "quadrupole_coupling_size_MHz": 0.398, "highest_NQR_line_MHz": 0.199}, "S2": {"Vzz_1e21_V_per_m2": -5.5, "asymmetry": 0.0, "isotope": "33S", "quadrupole_coupling_size_MHz": 9.23, "highest_NQR_line_MHz": 4.62}, "S3": {"Vzz_1e21_V_per_m2": -0.012, "asymmetry": 0.0, "isotope": "33S", "quadrupole_coupling_size_MHz": 0.021, "highest_NQR_line_MHz": 0.01}}}, "structure": {"cell": {"a": 4.245, "c": 59.663}, "sites": [["Bi", "3a", 0, 0, 0], ["Bi", "3a", 0, 0, 0.1011], ["Bi", "3a", 0, 0, 0.493], ["Bi", "3a", 0, 0, 0.6085], ["Po", "3a", 0, 0, 0.1913], ["Po", "3a", 0, 0, 0.698], ["Po", "3a", 0, 0, 0.9099], ["S", "3a", 0, 0, 0.3033], ["S", "3a", 0, 0, 0.4123], ["S", "3a", 0, 0, 0.7965]], "relaxed_in": "r²SCAN+rVV10", "starting_structure": "a guess, made by putting other elements into another crystal's structure, with its cell estimated from like compounds, by learned potentials and a fit to DFT's volumes"}, "ground_state": {"method": "r²SCAN+rVV10", "program": "dft", "energy_above_hull_meV_per_atom": 15, "magnetic_order": "none"}, "notes_on_the_results": {"notes": ["By Löwdin's projections, Bi1's p orbital along the axis of Vzz holds 0.86 electrons, and the two across it 0.86 each on average; Bi2's p orbital along the axis of Vzz holds 0.72 electrons, and the two across it 0.73 each on average; Bi4's p orbital along the axis of Vzz holds 0.84 electrons, and the two across it 0.84 each on average. These counts move charge from anions to cations, so they compare only between sites with like neighbours, and to about 0.03 electron. In our tests an imbalance of under 0.2 electron followed the gradient poorly.", "The remaining notes are on the crystal's structure and ground state.", "Spin–orbit coupling takes the ground state's density of states at the Fermi level from 0.00 to 0.05 per eV per atom."]}, "run_times": {"this_property": ["r²SCAN+rVV10 single point with electric field gradients (10 atoms, 169 k-points, 800 eV cutoff): 1.9 min on 4 vCPUs (Intel Xeon).", "r²SCAN+rVV10 single point (10 atoms, 169 k-points): 63 s on 4 vCPUs (Intel Xeon).", "Together these used 12 vCPU-minutes."]}}